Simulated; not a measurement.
{"formula": "TlCrOsO6", "space_group": "P312", "property": "electric field gradients and quadrupole couplings", "method": {"name": "r²SCAN", "program": "dft", "known_error": "These runs use the DFT code's usual PAW data, as the ground state did."}, "notes": ["The gradients are for atoms at rest. Vzz is the tensor's principal value of largest size. A coupling is the size of eQVzz/h, for the isotope's tabulated quadrupole moment Q (Stone, IAEA, INDC(NDS)-0833, 2021).", "Spin–orbit coupling is left out, which can move the gradients at and beside Tl and Os. In our tests it moved some heavy elements' by next to nothing, and Bi's in Bi₂Se₃ by over half.", "We haven't compared a gradient at Tl and Os with measurement, so the known error doesn't cover it.", "The gradient at Os depends on how its open d shell is filled, which spin–orbit coupling, left out here, can change. In our tests on four salts of Fe with nearly degenerate d orbitals, the splittings were mostly 1.6 to 3 times too large.", "The remaining notes are on the crystal's structure and ground state.", "A non-collinear magnetic order, of which none was calculated, may be lower.", "Without a U, r²SCAN can turn an insulating oxide or halide with moments into a metal.", "The magnetic orders were compared without spin–orbit coupling, which is strong on Os, and can change which is lowest.", "r²SCAN can give a metal moments that are too large, or that the real one lacks, and can choose the wrong order."], "caution": "Some of these results are doubtful; see the notes after them.", "structure": {"cell": {"a": 5.109, "c": 4.747}, "sites": [["Tl", "1a", 0, 0, 0], ["Cr", "1d", "1/3", "2/3", 0.5], ["Os", "1f", "2/3", "1/3", 0.5], ["O", "6l", 0.3723, 0.0028, 0.7212]], "relaxed_in": "r²SCAN", "starting_structure": "a calculated one from the Alexandria database"}, "values": {"sites": {"Tl": {"Vzz_1e21_V_per_m2": -1.71, "asymmetry": 0.43}, "Cr": {"Vzz_1e21_V_per_m2": -0.82, "asymmetry": 0.79, "isotope": "53Cr", "quadrupole_coupling_size_MHz": 2.99, "highest_NQR_line_MHz": 1.64}, "Os": {"Vzz_1e21_V_per_m2": -3.93, "asymmetry": 0.87, "Vzz_axis": "at right angles to c", "isotope": "189Os", "quadrupole_coupling_size_MHz": 81.8, "highest_NQR_line_MHz": 45.8}, "O": {"Vzz_1e21_V_per_m2": 5.96, "asymmetry": 0.99, "isotope": "17O", "quadrupole_coupling_size_MHz": 3.69, "highest_NQR_line_MHz": 0.979}}}, "ground_state": {"method": "r²SCAN", "program": "dft", "energy_above_hull_meV_per_atom": 94, "magnetic_order": "antiferromagnetic"}, "notes_on_the_results": {"notes": ["By Löwdin's projections in the DFT code, Os's d orbitals hold 5.64 electrons, and dxy + dx²−y² − (dxz + dyz)/2 − dz² is −0.04, with z along the axis of Vzz. These counts move charge from anions to cations, so they compare only between sites with like neighbours, and to about 0.03 electron. A positive imbalance makes Vzz more positive, but uneven p orbitals, which aren't counted, often outweigh it.", "At Tl, Cr and O, a coarser mesh of k-points may change the gradient by up to a quarter, or by 0.04 × 10²¹ V/m² where it is small.", "The gradients are those of the magnetic state, whose order, uneven filling of the orbitals or slight distortion can give a site a gradient or an asymmetry that the structure's symmetry forbids. Where it makes a site's atoms differ, the largest is given. Vzz runs from +5.15 to +5.96 at O. An NQR line leaves out the hyperfine field of that order, which would split it.", "Where the asymmetry is near 1, Vzz's sign and axis say little.", "The remaining notes are on the crystal's structure and ground state.", "In its magnetic order, a distortion strains the crystal by up to 0.5% and shifts atoms by up to 0.01 Å, which is averaged out in the structure that is given."]}, "run_times": {"this_property": ["r²SCAN single point with electric field gradients (18 atoms, 936 k-points, spin-polarised): 2.5 min on 16 vCPUs (Intel Xeon).", "r²SCAN single point with electric field gradients on a coarser k-mesh as a check (18 atoms, 486 k-points, spin-polarised): 88 s on 16 vCPUs (Intel Xeon).", "r²SCAN single point (18 atoms, 500 k-points, spin-polarised): 2.3 min on 16 vCPUs (Intel Xeon).", "Together these used 1.7 vCPU-hours."]}}